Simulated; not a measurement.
{"formula": "Sc2C", "space_group": "P-31m", "property": "orbital make-up of the electronic states", "method": {"name": "r²SCAN, with Löwdin's projections of the states", "program": "our DFT code", "known_error": "In our tests on 61 crystals, our DFT code and VASP agreed within 0.05 eV on a centre and 1 point on a share nine times in ten, but another choice of orbitals often changes a share by 10 to 60% of itself, and typically moves a centre by 0.1 eV, or by 0.3 for an early metal's d and 0.7 for a metal's p."}, "notes": ["Our DFT code projects the states on free atoms' orbitals, made orthogonal by Löwdin's method, and our own script averages over energy, so counts and shares are approximate.", "A shell's centre is the mean energy of the middle 80% of its filled states, over all its element's atoms, and its marks are the means around their 10% and 90% points. Its count includes its share of the bonds, so a formally empty shell has one too.", "Energies are from the Fermi level, and states are counted down to −17 eV. A shell may have gaps between its marks, so its centre is a mean and needn't be a level. Weight in a distant band can pull a mark far out, and the centre too.", "Densities of states are of both spins, and are converged to about 5%, except beside narrow peaks and in dips. Those at the Fermi level are averaged over about 0.1 eV, so beside a steep edge they take in its tail.", "The rest of the states lies in shells that aren't named, such as most elements' outer s, or in no orbital, as between the atoms. Most metals' empty p shells aren't projected on, so their neighbours' counts and shares take in part of that weight.", "The d shell of Sc is wide enough to take in part of the neighbours' states, so its weight in the filled states and at the Fermi level can be too high."], "caution": "The crystal's structure or ground state is in some doubt; see the notes after the results.", "structure": {"cell": {"a": 5.662, "c": 5.447}, "sites": [["Sc", "6k", 0.3321, 0, 0.2595], ["C", "1a", 0, 0, 0], ["C", "2d", "1/3", "2/3", 0.5]], "relaxed_in": "r²SCAN", "starting_structure": "a calculated one from the Alexandria database"}, "values": {"filled_shells": {"Sc 3d": {"electrons_per_atom": 1.7, "centre_eV": -1.77, "lower_mark_eV": null, "upper_mark_eV": -0.3}, "C 2p": {"electrons_per_atom": 3.6, "centre_eV": -2.42, "lower_mark_eV": -3.6, "upper_mark_eV": -1.3}}, "states_at_the_fermi_level_per_eV_per_atom": 0.62, "mean_states_per_eV_per_atom_in_ranges_from_the_fermi_level": {"−1.5 to 0 eV": 0.53, "−0.3 to 0 eV": 0.62, "0 to 0.3 eV": 0.69, "0 to 1.5 eV": 0.78}, "shares_at_the_fermi_level_percent": {"Sc 3d": 79, "C 2p": 6, "the rest": 16}, "states_at_the_fermi_level_per_eV_per_atom_of_its_element": {"Sc 3d": 0.73, "C 2p": 0.1}}, "ground_state": {"method": "r²SCAN", "program": "our DFT code", "energy_above_hull_meV_per_atom": 112, "magnetic_order": "ferromagnetic", "kind_of_order_is_decided_in_this_method": false}, "notes_on_the_results": {"notes": ["Part of Sc 3d lies far down, among the s bands, which pull its lower mark down to −6.0 eV, so that isn't given as a value.", "Within 1.5 eV of the Fermi level the density of states, per eV and atom and averaged over about 0.1 eV, is highest (1.06) at +1.05 eV. Within 1.5 eV of the Fermi level it is lowest (0.11) at −1.15 eV.", "The remaining notes are on the crystal's structure and ground state.", "The crystal lies 112 meV per atom above another structure of this formula, one built by analogy with a form of Lu₂C, in space group R-3m.", "DFT often gives a metal weak moments that the real one lacks, so this one's may not be real."]}, "run_times": {"this_property": ["Our DFT code, r²SCAN single point with density of states (9 atoms, 7×7×7 k-mesh, 2,352-point k-mesh for the density of states, spin-polarised): 54 s on 16 vCPUs (Intel Xeon)."]}}